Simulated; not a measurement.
{"formula": "Ag2CdSnSe3S", "space_group": "Cm", "property": "Raman spectrum", "method": {"name": "harmonic modes at Γ, from force constants by displacements in r²SCAN+rVV10, and Born charges and Raman tensors by perturbation theory in r²SCAN, with Placzek's formula for a powder's areas at 532 nm and 300 K, off resonance", "program": "The DFT code, with our own scripts for the modes, their symmetries and their areas", "known_error": "In our tests on 40 insulators, half of 110 measured Raman lines were met within 1.4%, and nine in ten within 7%."}, "notes": ["Strongest means of largest area. Widths aren't calculated, and a narrow line may stand taller.", "Only a few kinds of bond are examined in naming a mode's motion, so it may also stretch others.", "Wavevectors q are in the reciprocal axes of the conventional cell.", "The values leave out spin–orbit coupling.", "The remaining notes are on the crystal's structure and ground state.", "r²SCAN+rVV10 puts Cu's and Ag's filled d levels too high, so such a compound's gap is typically 0.6 to 1.1 eV too narrow, and can close."], "caution": "Some of these results are doubtful; see the notes after them.", "structure": {"cell": {"a": 8.29, "b": 8.4, "c": 7.368, "beta": 123.9}, "sites": [["Ag", "4b", 0, 0.2329, 0], ["Cd", "2a", 0.4971, 0, 0.4806], ["Sn", "2a", 1.0028, 0, 0.4867], ["Se", "2a", 0.6324, 0, 0.2278], ["Se", "4b", 0.1202, 0.2434, 0.7351], ["S", "2a", 0.1245, 0, 0.253]], "relaxed_in": "r²SCAN+rVV10", "starting_structure": "a calculated one from the Open Quantum Materials Database"}, "values": {"lines_allowed_by_symmetry": 21, "strongest_line_cm-1": null, "strongest_line_percent_of_area": null, "strongest_line_efficiency_1e-9_per_cm_per_sr": null, "total_efficiency_1e-9_per_cm_per_sr": null, "lines": [{"frequency_cm-1": 23, "symmetry": "A′", "area_percent_of_strongest": null, "kinetic_energy_and_motion": "Ag 38%, Cd 29%, Se 20%"}, {"frequency_cm-1": 24, "symmetry": "A″", "area_percent_of_strongest": null, "kinetic_energy_and_motion": "Ag 53%, Se 23%, Cd 19%"}, {"frequency_cm-1": 34, "symmetry": "A″", "area_percent_of_strongest": null, "kinetic_energy_and_motion": "Ag 71%, Se 16%"}, {"frequency_cm-1": 53, "symmetry": "A″", "area_percent_of_strongest": null, "kinetic_energy_and_motion": "Ag 65%, Se 18%"}, {"frequency_cm-1": 56, "symmetry": "A′", "area_percent_of_strongest": null, "kinetic_energy_and_motion": "Ag 66%"}, {"frequency_cm-1": 58, "symmetry": "A′", "area_percent_of_strongest": null, "kinetic_energy_and_motion": "Cd 50%, Sn 27%, Se 18%"}, {"frequency_cm-1": 109, "symmetry": "A′", "area_percent_of_strongest": null, "kinetic_energy_and_motion": "Ag 58%, Se 18%"}, {"frequency_cm-1": 115, "symmetry": "A″", "area_percent_of_strongest": null, "kinetic_energy_and_motion": "Ag 33%, Cd 33%, Sn 17%"}, {"frequency_cm-1": 126, "symmetry": "A′", "area_percent_of_strongest": null, "kinetic_energy_and_motion": "Ag 42%, Cd 26%"}, {"frequency_cm-1": 144, "symmetry": "A′", "area_percent_of_strongest": null, "kinetic_energy_and_motion": "Se 59%, Ag 28%"}, {"frequency_cm-1": 151, "symmetry": "A″", "area_percent_of_strongest": null, "kinetic_energy_and_motion": "Se 83%"}, {"frequency_cm-1": 161, "symmetry": "A″", "area_percent_of_strongest": null, "kinetic_energy_and_motion": "Se 74%"}, {"frequency_cm-1": 166, "symmetry": "A′", "area_percent_of_strongest": null, "kinetic_energy_and_motion": "Se 86%"}, {"frequency_cm-1": 171, "symmetry": "A″", "area_percent_of_strongest": null, "kinetic_energy_and_motion": "Se 73%, Cd 20%"}, {"frequency_cm-1": 179, "symmetry": "A′", "area_percent_of_strongest": null, "kinetic_energy_and_motion": "Se 68%, Cd 28%"}, {"frequency_cm-1": 200, "symmetry": "A′", "area_percent_of_strongest": null, "kinetic_energy_and_motion": "Se 85%"}, {"frequency_cm-1": 223, "symmetry": "A″", "area_percent_of_strongest": null, "kinetic_energy_and_motion": "Se 55%, Sn 42%"}, {"frequency_cm-1": 229, "symmetry": "A′", "area_percent_of_strongest": null, "kinetic_energy_and_motion": "Se 54%, Sn 45%"}, {"frequency_cm-1": 242, "symmetry": "A″", "area_percent_of_strongest": null, "kinetic_energy_and_motion": "S 81%; stretches Ag–S"}, {"frequency_cm-1": 257, "symmetry": "A′", "area_percent_of_strongest": null, "kinetic_energy_and_motion": "S 89%"}, {"frequency_cm-1": 321, "symmetry": "A′", "area_percent_of_strongest": null, "kinetic_energy_and_motion": "S 83%, Sn 16%; stretches Sn–S"}], "optical_modes_by_where_symmetry_allows_them": {"Raman and infrared": "12A′ + 9A″"}, "mean_electronic_permittivity": null}, "ground_state": {"method": "r²SCAN+rVV10", "program": "dft", "energy_above_hull_meV_per_atom": 18, "magnetic_order": "none"}, "notes_on_the_results": {"notes": ["In r²SCAN+rVV10 the crystal has almost no gap, so any laser would be in resonance.", "In r²SCAN+rVV10 the least direct gap is only 0.24 eV, under our limit of 0.3 eV, below which the response to a field may not be converged.", "In r²SCAN+rVV10 the least direct gap is only 0.24 eV, under our limit of 0.7 eV, below which a response of third order depends strongly on the gap, and may not be converged. So the lines' areas, the permittivity and any longitudinal frequency are unsettled, and nothing that rests on them counts as a value.", "Its lines under 50 cm⁻¹ aren't counted among the strongest, in the shares or in the efficiencies. They lie close to the laser's own line, and their areas go nearly as the inverse square of an unsure frequency. As calculated, and in percent of the strongest line above 50 cm⁻¹, those areas are 29 at 23, 7 at 24 and 6 at 34 cm⁻¹.", "By the unsettled areas, the line of largest area above 50 cm⁻¹, at 200 cm⁻¹ and of symmetry A′, has an efficiency of 63799 × 10⁻⁹ per cm and steradian, and 59% of the area of all the transverse lines above 50 cm⁻¹. Together, they have 107976 × 10⁻⁹ per cm and steradian.", "In the vibration at 200 cm⁻¹, with the largest move of an atom taken as 0.1 Å, the first-order changes of length include +0.02 Å for Ag–S (2.49 Å long), −0.13 to −0.09 Å for Sn–Se (2.55 to 2.56 Å long), +0.03 to +0.04 Å for Ag–Se (2.63 to 2.65 Å long) and +0.02 Å for Cd–Se (2.66 Å long).", "For the three strongest lines above 50 cm⁻¹ by the unsettled areas, the sites with at least 15% of the kinetic energy are: Se2 (47%) and Se1 (37%) in the A′ line at 200 cm⁻¹; S (83%) and Sn (16%) in the A′ line at 321 cm⁻¹; Se2 (57%) and Ag (28%) in the A′ line at 144 cm⁻¹. An element's sites are numbered in the structure's order.", "With a least direct gap of only 0.24 eV in r²SCAN+rVV10, the Raman strengths are rough, and in our test a gap of 1.2 eV gave ZnO the wrong strongest line. They grow fast as a gap narrows, so any error in the gap shows in them, and a laser of 2.33 eV that is near the real gap, or above it, gives other strengths, by resonance.", "Polar modes are given at their transverse frequencies, with only the Raman area that is scattered within about 15 cm⁻¹ of those. Their longitudinal and oblique waves scatter at other frequencies, up to 336 cm⁻¹, and are left out of the lines, the total and the shares.", "Its harmonic spectrum, by frozen waves, leaves it unsettled whether any mode is imaginary. The lowest came out at 6i cm⁻¹ at q = (0, 0, 1/2)."]}, "run_times": {"this_property": ["r²SCAN+rVV10 finite-difference Γ-point phonons with their ground state, 2 runs (8 atoms): 4.1 min (180 k-points) and 16 min (800 k-points) on 16 vCPUs (AMD EPYC).", "r²SCAN DFPT permittivity and Born charges with their ground state (8 atoms, 180 k-points, further k-points of its own for the field's response): 6.3 min on 4 vCPUs (Intel Xeon 6975P-C).", "r²SCAN DFPT Raman tensors and χ⁽²⁾ with their ground state (8 atoms, 48 k-points, 384-point k-mesh for the density and further k-points of its own for the field's response): 33 min on 16 vCPUs (AMD EPYC).", "Together these used 15 vCPU-hours."]}}